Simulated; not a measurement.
{"material": "amorphous SiO₂/largely crystalline HfO₂ with an oxide layer of 75% Po and 25% Ga", "family": "dipole layers between amorphous silica and largely crystalline hafnia", "design": {"dopant": "Po", "codopant": "Ga", "share": 25}, "added_cations_1e14_per_cm2": {"Ga": 1.81, "Po": 5.44}, "method": "Learned potentials made this structure. NEP89 quenched the two films, and PET-MAD relaxed them, and then, with every mass set to 25 u, melted the middle of the stack at 5000 K, held it at 3200 K for 4.5 ps, cooled it to 1400 K in 9 ps and then to 100 K, and relaxed it. r²SCAN at 500 eV (PAW, Γ point, dipole correction) then relaxed it for up to 12 steps, towards 0.12 eV/Å. Atoms tagged 0 stayed where the potentials put them, and those tagged 2 moved as one body. The undoped stacks' and crystalline oxides' values were calculated beforehand in the DFT code, with the same PAW files. A threshold shift is the vacuum step of a blank, which is the same stack with a layer of HfO₂, less this stack's.", "check_against_measurements": "This method missed its check: for six elements, differences between mean shifts were 0.32 V off, where 0.25 was allowed and predicting no change gives 0.44. That supports a large change's direction, and not its size. The other quantities are unchecked. No measured shift was compared for Ga. No measured shift was compared for Po.", "limits": "There is no silicon channel, gate metal or fixed charge, and the layer was put at the interface by hand. The potentials have no explicit long-range electrostatics. PET-MAD's energies favour large dipoles more than r²SCAN's do, so it probably exaggerates differences between layers. The slab's free faces can set its gap. The melt's height is fixed by an assumed volume for each oxide, which the added thickness mostly repeats.", "note": "This is one small glass. Its step scatters from glass to glass by 0.6 to 1.2 V, depending on the layer, so only the mean of many is a prediction. A state's shares are as the DFT code divides it among the atoms, and another division would give other shares.", "zero_of_the_shifts": "The blank only adds HfO₂ to HfO₂, which should shift nothing, yet its vacuum step lies 0.26 ± 0.05 V from that of the stack with no layer, for an unknown cause. So the zero of these shifts is unsure by about that much, and those from the blank were mostly more negative than the measured ones.", "threshold_shift_of_all_cells_V": {"mean": -0.705, "standard_error": 0.066, "cells": 123, "mean_from_the_stack_with_no_layer": -0.446}, "r2SCAN": {"vacuum_step_hafnia_less_silica_eV": -2.026, "slab_gap_eV": 3.737, "highest_filled_state_shares": {"Si": 0.02, "O": 0.84, "Hf": 0.01, "Ga": 0.0, "Po": 0.12}, "lowest_empty_state_shares": {"Si": 0.03, "O": 0.44, "Hf": 0.03, "Ga": 0.0, "Po": 0.5}, "threshold_shift_V": 0.399, "largest_force_left_eV_per_angstrom": 0.696, "dopants": {"Ga": {"effective_coordination_number": 4.23, "oxygen_bond_angstrom": 1.875, "share_of_its_oxygens_on_Si": 0.44, "share_of_its_oxygens_on_Hf": 0.56}, "Po": {"effective_coordination_number": 3.89, "oxygen_bond_angstrom": 2.096, "share_of_its_oxygens_on_Si": 0.32, "share_of_its_oxygens_on_Hf": 0.59}}, "Si_O_Si_bridges": 40, "oxygens_on_one_Si": 16, "O_O_bonds": 0}, "structure_from_the_learned_potentials": {"cell_angstrom": [10.5, 10.5, 29.0], "elements": "Si Si O O Si O O Si O Si Si Si O O O O Si Si O O O O Si O O O O O Si O Si O O O O O Si O Si O Si O O O O O O O O O Si O Si Si Si Si O Si O O O O O Si Si O O O O O O Si O O O O O O Hf O O O O O Hf O O Hf O Hf O O Hf O O O Hf Hf O Hf Hf O O Hf O O O O Hf Hf O Hf Hf Hf O O O O Hf O O O O O O O Hf O Hf Hf O O Hf O O O O Hf Hf Hf O Hf O O Ga O O O Po O O Po O Po Ga O O O Po Po Po O O O O O O", "tags": "10011110111001011101001010100101101010011100011111101000111000010011101011221221211222222111112112122221121222212121111222111111212221212121112211111111111111111111111", "positions_angstrom": [[6.878, 3.999, 12.002], [10.06, 7.42, 6.118], [2.42, 7.739, 7.256], [3.814, 7.689, 9.395], [2.635, 1.281, 14.609], [0.51, 3.511, 9.136], [6.152, 6.273, 9.42], [6.4, 3.985, 6.664], [5.992, 10.389, 10.68], [2.592, 1.603, 11.693], [8.618, 1.552, 11.822], [7.18, 6.887, 5.812], [9.618, 8.591, 7.17], [7.649, 2.68, 12.48], [2.889, 2.609, 8.181], [0.586, 9.408, 9.621], [0.249, 3.018, 15.195], [7.285, 5.084, 9.28], [6.654, 5.325, 5.722], [7.776, 5.359, 12.316], [2.307, 5.9, 5.461], [6.117, 7.909, 5.081], [4.604, 6.357, 9.972], [0.992, 3.598, 6.655], [4.125, 4.788, 9.706], [8.722, 7.001, 5.252], [10.475, 5.009, 11.576], [6.251, 1.048, 8.228], [8.091, 9.01, 7.535], [4.291, 9.224, 12.135], [3.432, 8.661, 8.107], [1.978, 0.881, 10.397], [2.071, 0.956, 13.108], [0.709, 1.144, 8.102], [6.854, 3.976, 10.389], [4.889, 4.062, 7.234], [9.928, 6.17, 10.564], [2.571, 5.163, 7.935], [4.986, 8.916, 5.706], [4.177, 1.402, 11.607], [1.508, 0.114, 9.063], [0.796, 6.832, 9.915], [0.806, 8.001, 5.214], [0.138, 6.085, 6.879], [6.625, 2.439, 6.083], [8.588, 0.257, 12.83], [8.095, 1.266, 10.303], [1.337, 1.8, 15.463], [10.13, 2.016, 11.723], [8.758, 5.681, 9.589], [4.715, 7.792, 12.728], [2.778, 10.134, 8.099], [0.542, 8.244, 10.751], [1.266, 2.675, 7.989], [3.678, 4.028, 8.301], [6.469, 0.862, 6.604], [4.483, 6.61, 11.604], [5.109, 0.134, 12.011], [0.868, 6.603, 14.017], [7.447, 4.266, 7.864], [7.717, 10.283, 6.547], [4.834, 8.659, 7.312], [3.55, 8.438, 5.02], [7.011, 0.349, 9.536], [1.484, 5.181, 6.709], [7.299, 7.582, 7.297], [2.18, 3.176, 11.627], [7.807, 9.523, 9.023], [9.562, 7.626, 11.3], [5.354, 0.035, 5.679], [6.326, 7.843, 13.063], [2.321, 7.546, 5.642], [2.676, 9.746, 18.381], [2.583, 0.827, 20.398], [3.774, 4.396, 23.929], [6.22, 7.89, 23.977], [5.387, 2.934, 18.689], [6.54, 6.138, 22.165], [7.656, 0.89, 22.445], [2.622, 7.9, 20.289], [3.819, 6.135, 21.969], [6.059, 2.744, 15.857], [4.694, 4.905, 16.657], [9.073, 9.638, 21.968], [7.657, 4.389, 22.451], [9.027, 7.89, 23.926], [3.773, 0.891, 23.92], [2.408, 7.887, 22.447], [6.215, 0.886, 23.97], [6.702, 7.748, 18.44], [9.306, 2.448, 14.818], [5.75, 5.752, 19.041], [9.26, 9.648, 19.75], [3.869, 7.524, 14.092], [9.021, 0.892, 23.921], [5.463, 7.71, 16.859], [4.997, 4.04, 14.698], [10.321, 6.138, 23.554], [1.485, 8.533, 12.006], [2.408, 4.389, 22.451], [5.073, 9.636, 23.548], [6.538, 2.64, 22.163], [1.293, 9.639, 22.167], [9.261, 6.188, 19.732], [5.174, 8.115, 19.762], [6.219, 4.385, 23.98], [2.034, 7.819, 16.282], [9.067, 2.643, 21.969], [5.07, 6.136, 23.556], [2.405, 0.89, 22.449], [3.818, 2.646, 21.97], [1.422, 8.038, 18.372], [7.66, 7.888, 22.45], [9.075, 2.647, 19.857], [1.289, 6.137, 22.16], [3.077, 6.572, 18.119], [0.024, 4.06, 19.457], [7.918, 7.802, 20.305], [5.382, 0.824, 15.383], [9.025, 4.396, 23.926], [3.821, 9.636, 21.964], [1.288, 2.638, 22.159], [5.104, 0.822, 19.994], [7.962, 2.405, 18.209], [7.654, 9.615, 18.443], [6.507, 5.561, 14.917], [3.928, 9.673, 19.897], [0.368, 6.231, 18.263], [10.32, 9.637, 23.556], [4.019, 6.304, 19.853], [0.97, 7.886, 23.976], [0.964, 0.89, 23.978], [5.07, 2.638, 23.555], [8.102, 4.438, 20.324], [0.968, 4.386, 23.977], [3.228, 5.12, 14.78], [3.777, 7.889, 23.919], [6.602, 0.948, 18.603], [10.319, 2.639, 23.554], [3.863, 6.84, 16.132], [10.41, 7.957, 19.906], [3.743, 2.481, 19.813], [6.544, 9.637, 22.157], [9.067, 6.14, 21.968], [1.372, 0.637, 18.753], [3.841, 2.376, 14.56], [9.868, 8.711, 14.481], [3.42, 0.042, 15.248], [1.386, 8.558, 14.198], [0.17, 9.708, 18.126], [10.351, 1.026, 19.783], [1.409, 4.433, 18.013], [7.275, 10.479, 15.575], [7.764, 6.667, 13.84], [0.453, 3.346, 10.893], [0.073, 3.843, 16.592], [5.316, 0.283, 17.317], [0.803, 3.92, 13.974], [6.456, 4.313, 17.614], [2.012, 5.222, 13.058], [9.074, 0.27, 14.818], [5.753, 0.457, 13.43], [3.064, 4.42, 20.165], [5.48, 4.089, 12.775], [8.137, 6.412, 18.1], [7.879, 0.888, 20.357], [2.257, 2.279, 18.395]]}, "structure_after_r2SCAN": {"cell_angstrom": [10.5, 10.5, 29.0], "elements": "Si Si O O Si O O Si O Si Si Si O O O O Si Si O O O O Si O O O O O Si O Si O O O O O Si O Si O Si O O O O O O O O O Si O Si Si Si Si O Si O O O O O Si Si O O O O O O Si O O O O O O Hf O O O O O Hf O O Hf O Hf O O Hf O O O Hf Hf O Hf Hf O O Hf O O O O Hf Hf O Hf Hf Hf O O O O Hf O O O O O O O Hf O Hf Hf O O Hf O O O O Hf Hf Hf O Hf O O Ga O O O Po O O Po O Po Ga O O O Po Po Po O O O O O O", "tags": "10011110111001011101001010100101101010011100011111101000111000010011101011221221211222222111112112122221121222212121111222111111212221212121112211111111111111111111111", "positions_angstrom": [[6.895, 3.988, 12.032], [10.06, 7.42, 6.118], [2.42, 7.739, 7.256], [3.821, 7.684, 9.388], [2.703, 1.253, 14.588], [0.521, 3.5, 9.148], [6.164, 6.259, 9.328], [6.4, 3.985, 6.664], [6.1, 10.425, 10.665], [2.606, 1.572, 11.652], [8.664, 1.541, 11.782], [7.18, 6.887, 5.812], [9.618, 8.591, 7.17], [7.678, 2.648, 12.442], [2.889, 2.609, 8.181], [0.583, 9.358, 9.537], [0.32, 2.939, 15.188], [7.267, 5.046, 9.286], [6.654, 5.325, 5.722], [7.836, 5.336, 12.289], [2.307, 5.9, 5.461], [6.117, 7.909, 5.081], [4.632, 6.343, 9.896], [0.992, 3.598, 6.655], [4.121, 4.78, 9.702], [8.722, 7.001, 5.252], [10.546, 4.993, 11.575], [6.251, 1.048, 8.228], [8.091, 9.01, 7.535], [4.438, 9.197, 12.082], [3.432, 8.661, 8.107], [1.932, 0.826, 10.403], [2.112, 0.938, 13.092], [0.709, 1.144, 8.102], [6.757, 3.987, 10.418], [4.889, 4.062, 7.234], [9.96, 6.096, 10.53], [2.571, 5.163, 7.935], [4.986, 8.916, 5.706], [4.18, 1.349, 11.519], [1.493, 0.094, 9.038], [0.767, 6.736, 9.758], [0.806, 8.001, 5.214], [0.138, 6.085, 6.879], [6.625, 2.439, 6.083], [8.618, 0.211, 12.748], [8.187, 1.313, 10.232], [1.397, 1.684, 15.5], [10.172, 2.026, 11.767], [8.748, 5.589, 9.624], [4.818, 7.736, 12.622], [2.778, 10.134, 8.099], [0.592, 8.144, 10.604], [1.266, 2.675, 7.989], [3.678, 4.028, 8.301], [6.469, 0.862, 6.604], [4.625, 6.563, 11.523], [5.168, 0.142, 11.938], [0.983, 6.554, 13.954], [7.447, 4.266, 7.864], [7.717, 10.283, 6.547], [4.834, 8.659, 7.312], [3.55, 8.438, 5.02], [7.084, 0.382, 9.499], [1.484, 5.181, 6.709], [7.299, 7.582, 7.297], [2.234, 3.146, 11.594], [7.85, 9.53, 9.025], [9.639, 7.568, 11.257], [5.354, 0.035, 5.679], [6.338, 7.691, 13.239], [2.321, 7.546, 5.642], [2.795, 10.297, 17.89], [2.836, 1.428, 19.89], [4.016, 5.014, 23.452], [6.461, 8.508, 23.5], [5.788, 3.572, 18.544], [6.78, 6.756, 21.687], [7.897, 1.508, 21.967], [2.843, 8.483, 19.792], [4.06, 6.753, 21.491], [6.109, 2.326, 15.932], [5.043, 5.16, 16.548], [9.314, 10.256, 21.49], [7.898, 5.007, 21.973], [9.268, 8.508, 23.448], [4.014, 1.509, 23.442], [2.649, 8.505, 21.969], [6.456, 1.504, 23.492], [6.814, 8.598, 17.912], [9.402, 2.334, 14.812], [6.045, 6.453, 18.781], [9.521, 10.257, 19.282], [3.782, 7.447, 13.842], [9.262, 1.51, 23.444], [5.561, 7.987, 16.398], [5.194, 3.862, 14.911], [10.562, 6.756, 23.076], [1.626, 8.372, 11.8], [2.649, 5.007, 21.974], [5.314, 10.254, 23.071], [6.779, 3.258, 21.685], [1.534, 10.257, 21.689], [9.39, 6.875, 19.256], [5.386, 8.703, 19.368], [6.46, 5.003, 23.503], [2.162, 8.049, 15.953], [9.308, 3.261, 21.491], [5.311, 6.755, 23.079], [2.646, 1.508, 21.972], [4.059, 3.264, 21.493], [1.581, 8.536, 17.988], [7.901, 8.506, 21.973], [9.398, 3.24, 19.385], [1.53, 6.756, 21.682], [3.202, 6.932, 17.782], [0.392, 4.611, 19.233], [8.121, 8.467, 19.791], [5.481, 0.524, 15.308], [9.266, 5.014, 23.449], [4.062, 10.254, 21.487], [1.529, 3.257, 21.682], [5.346, 1.486, 19.683], [8.264, 3.014, 17.791], [7.986, 10.322, 17.99], [7.061, 5.262, 15.04], [4.226, 10.343, 19.268], [0.445, 6.744, 17.82], [10.561, 10.256, 23.078], [4.236, 6.933, 19.466], [1.211, 8.504, 23.499], [1.205, 1.508, 23.501], [5.311, 3.257, 23.078], [8.282, 5.064, 19.716], [1.209, 5.004, 23.499], [3.39, 5.07, 14.81], [4.018, 8.507, 23.441], [6.792, 1.651, 18.266], [10.56, 3.257, 23.076], [3.98, 6.963, 15.865], [10.633, 8.526, 19.532], [4.0, 3.119, 19.403], [6.785, 10.255, 21.679], [9.308, 6.758, 21.491], [1.628, 1.237, 18.179], [3.843, 2.389, 14.584], [9.986, 8.766, 14.323], [3.496, -0.041, 15.13], [1.486, 8.562, 13.954], [0.329, 10.176, 17.651], [10.624, 1.621, 19.218], [1.582, 4.933, 17.656], [7.235, 9.935, 15.306], [7.93, 6.593, 13.832], [0.496, 3.337, 10.906], [0.198, 3.878, 16.528], [5.486, 0.138, 17.492], [0.977, 3.816, 13.991], [6.934, 5.094, 17.583], [2.178, 5.152, 13.111], [9.058, 0.137, 14.742], [5.787, 0.539, 13.345], [3.267, 5.02, 19.732], [5.586, 4.096, 12.968], [8.214, 7.134, 17.576], [8.115, 1.53, 19.878], [2.597, 2.891, 17.891]]}, "run_times": ["melt and quench of 2 cells with the learned potential PET-MAD, 64 runs (167 atoms): 2,151 to 11,276 s each on 4 vCPUs (AMD EPYC, Intel Xeon).", "r²SCAN relaxation, 127 runs (167 atoms): 520 to 3,984 s each on 16 vCPUs (AMD EPYC, Intel Xeon).", "HSE06 single point, 4 runs (167 atoms): 663 to 1,108 s each on 16 vCPUs (AMD EPYC, Intel Xeon)."]}